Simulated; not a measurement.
{"formula": "Zr2V3Ru", "space_group": "P6_3/mmc", "property": "phonon-limited electrical resistivity", "method": {"name": "An attempt at harmonic phonons and their coupling to each spin's electrons by linear response in PBEsol, without spin–orbit coupling", "program": "dft", "known_error": "It leaves out magnons and disorder of the spins, and in our tests it gave 0.24 to 0.79 times the measured resistivities of seven magnets that are ordered at 300 K, and Fe's current a polarisation of 21%, against 77% measured in a film (arXiv:2412.20531)."}, "notes": ["It's in PBEsol since we don't run r²SCAN's linear response on magnets.", "The remaining notes are on the crystal's structure and ground state.", "A real form can lie above another if it is made at high pressure or temperature. DFT can also misrank two forms, as r²SCAN puts rutile above anatase, and hcp Co above bcc."], "caution": "The crystal's structure or ground state is in some doubt; see the notes after the results.", "structure": {"cell": {"a": 5.286, "c": 8.177}, "sites": [["Zr", "4f", "1/3", "2/3", 0.0597], ["V", "6h", 0.8314, 0.6628, 0.25], ["Ru", "2a", 0, 0, 0]], "relaxed_in": "r²SCAN", "starting_structure": "a calculated one from the Materials Project"}, "values": {"resistivity_300K_microohm_cm": null}, "ground_state": {"method": "r²SCAN", "program": "dft", "energy_above_hull_meV_per_atom": 11, "magnetic_order": "antiferromagnetic", "kind_of_order_is_decided_in_this_method": false}, "notes_on_the_results": {"notes": ["No value is given. PBEsol loses its moments, so the response would be of another state than the ground state's. Either state may be the real one.", "The remaining notes are on the crystal's structure and ground state.", "The crystal lies 11 meV per atom above another structure of this formula, one built by analogy with a form of Zr₂V₃Fe, in space group R-3m.", "The magnetic order is undecided, since the lowest states are too close to rank with confidence. DFT often gives a metal weak moments that the real one lacks, so this one's may not be real."]}, "run_times": {"this_property": ["PBEsol single point (12 atoms, 48 k-points, spin-polarised): 25 s on 4 vCPUs (Intel Xeon).", "PBEsol single point (12 atoms, 500 k-points, spin-polarised): 47 s on 16 vCPUs (Intel Xeon).", "PBEsol relaxation, 2 runs (12 atoms): 13 s (180 k-points, 7 steps) and 17 s (500 k-points, 4 steps) on 16 vCPUs (Intel Xeon).", "Together these used 22 vCPU-minutes."]}}